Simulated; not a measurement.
{"formula": "CaRhF5", "space_group": "C2/c", "property": "dielectric response", "method": {"name": "r²SCAN perturbation theory, at 0 K", "program": "dft"}, "notes": ["In our tests on crystals that have gaps under 1.5 eV and no Pb or Bi, the electronic permittivity was up to 40% off.", "The indices and the reflectance, at normal incidence, hold well below the gap and above the vibrations, and the polarisability is by Clausius and Mossotti's relation. A single permittivity is a mean over directions, and the single index and the reflectance follow from the mean electronic permittivity. The principal indices are listed lowest first, and the birefringence is their spread.", "Tensors have x along a and y in the plane of a and b, and a Born tensor is that of the atom at its site's listed position, with a row for each direction of the field. An element's sites are numbered in the structure's order.", "The listed frequencies are harmonic, at Γ and transverse, with each degenerate set given once, and a negative one is imaginary. Stability away from Γ wasn't calculated.", "The remaining notes are on the crystal's structure and ground state.", "In our tests on compounds of Rh, Ir, Pd, Pt or Au with oxygen or a halogen, the gap in r²SCAN was typically 30 to 50% narrower than HSE06's, which may itself be too wide."], "caution": "Some of these results are doubtful; see the notes after them.", "structure": {"cell": {"a": 9.096, "b": 6.588, "c": 7.59, "beta": 114.59}, "sites": [["Ca", "4e", 0, 0.459, 0.25], ["Rh", "4a", 0, 0, 0], ["F", "4e", 0, 0.0925, 0.25], ["F", "8f", 0.0124, 0.2981, 0.9713], ["F", "8f", 0.2356, 0.0254, 0.6226]], "relaxed_in": "r²SCAN", "starting_structure": "a calculated one from the Alexandria database"}, "values": {"static_permittivity": null, "electronic_permittivity": 2.73, "ionic_permittivity": null, "refractive_index": 1.65, "principal_refractive_indices": [1.58, 1.592, 1.779], "birefringence": 0.199, "reflectance_below_the_gap": 0.061, "electronic_polarisability_Å3_per_formula_unit": 9.04, "static_permittivity_tensor": null, "electronic_permittivity_tensor": [[2.64, 0, -0.24], [0, 2.5, 0], [-0.24, 0, 3.06]], "born_charges_e": [{"site": "Ca", "mean": 2.64, "tensor": [[2.81, 0, 0.2], [0, 2.69, 0], [0.23, 0, 2.42]]}, {"site": "Rh", "mean": 2.74, "tensor": [[2.82, -0.46, 0.14], [-0.12, 2.75, 0.17], [0.12, 0.77, 2.65]]}, {"site": "F1", "mean": -1.01, "tensor": [[-0.61, 0, 0.73], [0, -0.55, 0], [0.73, 0, -1.86]]}, {"site": "F2", "mean": -1.08, "tensor": [[-0.54, -0.11, 0.14], [-0.1, -1.93, 0.16], [0.13, 0.12, -0.78]]}, {"site": "F3", "mean": -1.11, "tensor": [[-1.97, -0.14, -0.68], [-0.09, -0.52, -0.03], [-0.68, -0.05, -0.83]]}], "infrared_active_frequencies_cm-1": [116, 144, 148, 173, 194, 200, 222, 227, 247, 248, 254, 277, 300, 308, 317, 440, 492, 502, 551, 562, 583], "permittivity_that_each_adds": null, "other_optical_frequencies_cm-1": [-33, 36, 65, 119, 174, 176, 193, 210, 230, 233, 239, 270, 343, 527, 532, 581, 600, 604], "highest_polar_longitudinal_frequency_cm-1": 670}, "ground_state": {"method": "r²SCAN", "program": "dft", "energy_above_hull_meV_per_atom": 33, "magnetic_order": "none"}, "notes_on_the_results": {"notes": ["The least direct gap is only 1.28 eV in r²SCAN, whose gaps are usually too narrow, so the electronic permittivity and the figures that grow with it may be too large. In our tests r²SCAN's ε∞ was 7% above measurement in GaAs, but 29% in Cu₂O, whose band edge has d states.", "The static permittivity is too unsure to count as a result. A vibration at Γ is imaginary, at 33i cm⁻¹, so in r²SCAN the crystal would distort, unless zero-point motion or heat holds it. The ions' response holds only at a minimum. Moving the atoms along the vibration at 33i cm⁻¹ would lower the space group to P-1. As calculated, the static permittivity would be 5.59 along b, and from 4.73 to 6.11 in the plane of a and c, with a mean of 5.48.", "The lowest optical vibration's kinetic energy is 100% F, and the highest one's 98% F.", "By site, the lowest vibration's kinetic energy is 54% F1 and 45% F3.", "The structure's symmetry forbids piezoelectricity."], "on_the_method": {"known_error": "In our tests against measurements, in r²SCAN, electronic permittivities under 5, in transition metals' compounds, were typically 10% off (4 crystals)."}}, "run_times": {"this_property": ["r²SCAN DFPT Γ-point phonons, permittivity and Born charges with their ground state (14 atoms, 128 k-points, further k-points of its own for the field's response): 81 s on 16 vCPUs (AMD EPYC)."]}}